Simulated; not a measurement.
{"formula": "La2NpS5", "space_group": "Pnma", "property": "electric field gradients and quadrupole couplings", "method": {"name": "r²SCAN", "program": "dft", "known_error": "In our tests on 74 crystals, none a known magnet or with a U, 83 quadrupole couplings lay typically 10% from the measured ones, but small ones can be far off, and in four salts with nearly degenerate d orbitals Fe's Mössbauer splittings were mostly 1.6 to 3 times too large."}, "notes": ["The gradients are for atoms at rest. Vzz is the tensor's principal value of largest size. A coupling is the size of eQVzz/h, for the isotope's tabulated quadrupole moment Q (Stone, IAEA, INDC(NDS)-0833, 2021). A site's number counts its element's sites in the structure's order.", "Spin–orbit coupling is left out, which can move the gradients at and beside Np. In our tests it moved some heavy elements' by next to nothing, and Bi's in Bi₂Se₃ by over half.", "The gradients are those of the magnetic state, whose order, uneven filling of the orbitals or slight distortion can give a site a gradient or an asymmetry that the structure's symmetry forbids. Where it makes a site's atoms differ, the largest is given. An NQR line leaves out the hyperfine field of that order, which would split it.", "The remaining notes are on the crystal's structure and ground state.", "A partly filled 5f shell has several states in r²SCAN, and a calculation can end in one that is up to 0.1 eV per atom above the lowest, with another gap and another ranking of the magnetic orders.", "The ground state's moments on neptunium are the spins alone, without the orbital moments that spin–orbit coupling brings. The real moments on neptunium, and their order, may be quite different, or they may vanish.", "r²SCAN puts the filled 5f levels of neptunium too high and the empty ones too low, so the real gap may be much wider than r²SCAN's.", "With spin–orbit coupling a gap in r²SCAN is usually too narrow, so it needn't be nearer the real one than the gap without.", "r²SCAN can choose the wrong magnetic order, or give one to a crystal that really has none."], "caution": "The crystal's structure or ground state is in some doubt; see the notes after the results.", "values": {"sites": {"La": {"Vzz_1e21_V_per_m2": 7.68, "asymmetry": 0.2, "Vzz_axis": "at 69° to its shortest bond (to S)", "isotope": "139La", "quadrupole_coupling_size_MHz": 38.3, "highest_NQR_line_MHz": 8.17}, "Np": {"Vzz_1e21_V_per_m2": null}, "S1": {"Vzz_1e21_V_per_m2": -1.14, "asymmetry": 0.1, "isotope": "33S", "quadrupole_coupling_size_MHz": 1.91, "highest_NQR_line_MHz": 0.957}, "S2": {"Vzz_1e21_V_per_m2": -1.8, "asymmetry": 0.04, "isotope": "33S", "quadrupole_coupling_size_MHz": 3.01, "highest_NQR_line_MHz": 1.51}, "S3": {"Vzz_1e21_V_per_m2": 1.94, "asymmetry": 0.39, "isotope": "33S", "quadrupole_coupling_size_MHz": 3.25, "highest_NQR_line_MHz": 1.67}, "S4": {"Vzz_1e21_V_per_m2": -1.91, "asymmetry": 0.64, "isotope": "33S", "quadrupole_coupling_size_MHz": 3.21, "highest_NQR_line_MHz": 1.71}}}, "structure": {"cell": {"a": 11.978, "b": 8.281, "c": 7.602}, "sites": [["La", "8d", 0.1739, 0.0014, 0.0342], ["Np", "4c", 0.0043, 0.25, 0.5559], ["S", "4c", 0.0018, 0.25, 0.9504], ["S", "4c", 0.189, 0.25, 0.3399], ["S", "4c", 0.2884, 0.25, 0.8171], ["S", "8d", 0.0908, 0.5346, 0.6674]], "relaxed_in": "r²SCAN", "starting_structure": "a calculated one from the Alexandria database"}, "ground_state": {"method": "r²SCAN", "program": "dft", "energy_above_hull_meV_per_atom": 0, "magnetic_order": "antiferromagnetic", "kind_of_order_is_decided_in_this_method": false}, "notes_on_the_results": {"notes": ["In 10²¹ V/m², Vzz comes out as −10.8 (asymmetry 0.22) at Np. That isn't given as a value, since the f shell may be partly filled, and this calculation can't be relied on for which of its orbitals are filled.", "The remaining notes are on the crystal's structure and ground state.", "The magnetic order is undecided, since the lowest states are too close to rank with confidence.", "The gap depends on the order: in r²SCAN and on the same k-points, another state, with a net moment of 3.0 μB per formula unit, has a gap that is 0.08 eV narrower.", "The ground state's band edges weren't searched for again with spin–orbit coupling, so its gap with that may be too wide."]}, "run_times": {"this_property": ["r²SCAN single point with electric field gradients (32 atoms, 72 k-points, spin-polarised): 3.6 min on 16 vCPUs (Intel Xeon)."]}}